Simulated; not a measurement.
{"formula": "LiBH3", "space_group": "C2/m", "property": "orbital make-up of the electronic states", "method": {"name": "r²SCAN, with Löwdin's projections of the states", "program": "our DFT code", "known_error": "In our tests on 61 crystals, our DFT code and VASP agreed within 0.05 eV on a centre and 1 point on a share nine times in ten, but another choice of orbitals often changes a share by 10 to 60% of itself, and typically moves a centre by 0.1 eV, or by 0.3 for an early metal's d and 0.7 for a metal's p."}, "notes": ["Our DFT code projects the states on free atoms' orbitals, made orthogonal by Löwdin's method, and our own script averages over energy, so counts and shares are approximate.", "A shell's centre is the mean energy of the middle 80% of its filled states, over all its element's atoms, and its marks are the means around their 10% and 90% points. Its count includes its share of the bonds, so a formally empty shell has one too.", "Energies are from the valence-band top, and states are counted down to −12 eV, or −17 for B 2p. A shell may have gaps between its marks, so its centre is a mean and needn't be a level. Weight in a distant band can pull a mark far out, and the centre too.", "The shares of the highest filled and the lowest empty state are means over any states that are degenerate with them. Those within 0.3 eV can differ, since a flatter band nearby can outweigh that state.", "The remaining notes are on the crystal's structure and ground state.", "The gap in r²SCAN is typically 20 to 30% too narrow, by our tests."], "caution": "Some of these results are doubtful; see the notes after them.", "values": {"filled_shells": {"B 2p": {"electrons_per_atom": 2.9, "centre_eV": -2.32, "lower_mark_eV": -5.2, "upper_mark_eV": -0.5}, "H 1s": {"electrons_per_atom": 1.0, "centre_eV": -3.94, "lower_mark_eV": -8.4, "upper_mark_eV": -1.3}}, "shares_within_0.3_eV_of_the_valence_band_top_percent": {"B 2p": 81, "H 1s": 15, "the rest": 3}, "shares_within_0.3_eV_of_the_conduction_band_bottom_percent": {"B 2p": 32, "H 1s": 27, "the rest": 41}, "shares_of_the_highest_filled_state_percent": {"B 2p": 83, "H 1s": 14, "the rest": 3}, "shares_of_the_lowest_empty_state_percent": {"B 2p": 35, "H 1s": 30, "the rest": 35}}, "structure": {"cell": {"a": 7.299, "b": 4.285, "c": 4.851, "beta": 106.98}, "sites": [["Li", "4i", 0.1977, 0, 0.2194], ["B", "4i", 0.0914, 0, 0.6645], ["H", "4i", 0.2562, 0, 0.6482], ["H", "8j", 0.0805, 0.2285, 0.8134]], "relaxed_in": "r²SCAN", "starting_structure": "a calculated one from the Alexandria database"}, "ground_state": {"method": "r²SCAN", "program": "our DFT code", "energy_above_hull_meV_per_atom": 10, "magnetic_order": "none"}, "notes_on_the_results": {"notes": ["The rest of the states lies in shells that aren't named, such as most elements' outer s, or in no orbital, as between the atoms. At the conduction-band bottom it is so large that the named shells are a poor description. Most metals' empty p shells aren't projected on, so their neighbours' counts and shares take in part of that weight."]}, "run_times": {"this_property": ["Our DFT code, r²SCAN single point with density of states (10 atoms, 294 k-points, 2,700-point k-mesh for the density of states): 14 s on 16 vCPUs (Intel Xeon)."]}}